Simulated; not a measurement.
{"formula": "C26H20B2Br2N4O4", "space_group": "P-1", "property": "Bader charges", "method": {"name": "r²SCAN+rVV10, with Bader's analysis of the density", "program": "our DFT code", "known_error": "In our tests on over 100 crystals, our DFT code's and VASP's mean charges of an element differed by 0.01 e in the median, and by about 0.3 e at most, in perchlorates, where our DFT code's match a calculation with all the electrons."}, "notes": ["Sites are numbered by element in the order of the structure's list, and are given only where an element's atoms differ by 0.05 e or more.", "A Bader charge is not an oxidation state: in a salt it's usually smaller, and in an alloy it also counts how the atoms share the space.", "Our own script averages the atoms' charges, and gives any maximum of the density on a bond between two like atoms of a non-metal or metalloid to those atoms."], "caution": "The crystal's structure or ground state is in some doubt; see the notes after the results.", "structure": {"cell": {"a": 6.681, "b": 9.455, "c": 10.499, "alpha": 113.14, "beta": 92.11, "gamma": 98.19}, "sites": [["C", "2i", 0.0058, 0.1953, 0.12], ["C", "2i", 0.0512, 0.7324, 0.7473], ["C", "2i", 0.0788, 0.0282, 0.5572], ["C", "2i", 0.0874, 0.7728, 0.3207], ["C", "2i", 0.103, 0.6372, 0.201], ["C", "2i", 0.1367, 0.8418, 0.9929], ["C", "2i", 0.2446, 0.697, 0.7243], ["C", "2i", 0.2474, 0.831, 0.4353], ["C", "2i", 0.2689, 0.5662, 0.1932], ["C", "2i", 0.3331, 0.8072, 0.9756], ["C", "2i", 0.3833, 0.7347, 0.8395], ["C", "2i", 0.4167, 0.7531, 0.4233], ["C", "2i", 0.4273, 0.6255, 0.305], ["H", "2i", 0.0195, 0.4061, 0.8826], ["H", "2i", 0.0932, 0.8989, 0.097], ["H", "2i", 0.1571, 0.1685, 0.1037], ["H", "2i", 0.2829, 0.4634, 0.1014], ["H", "2i", 0.2859, 0.6419, 0.6195], ["H", "2i", 0.2534, 0.1952, 0.8283], ["H", "2i", 0.443, 0.0209, 0.6939], ["H", "2i", 0.4418, 0.4326, 0.7057], ["H", "2i", 0.4656, 0.2009, 0.4901], ["H", "2i", 0.4646, 0.2914, 0.1779], ["B", "2i", 0.4893, 0.8494, 0.1056], ["O", "2i", 0.3424, 0.221, 0.9137], ["O", "2i", 0.4474, 0.9521, 0.2311], ["N", "2i", 0.071, 0.1548, 0.6735], ["N", "2i", 0.2396, 0.9566, 0.5504], ["Br", "2i", 0.146, 0.3225, 0.4078]], "relaxed_in": "r²SCAN+rVV10", "starting_structure": "a measured one from the Crystallography Open Database"}, "values": {"mean_charges_e": {"C": 0.11, "H": 0.19, "B": 2.31, "O": -1.45, "N": -1.28, "Br": -0.13}, "charges_of_unlike_sites_e": {"C1": 0.01, "C2": -0.14, "C3": 1.14, "C4": 0.59, "C5": -0.01, "C6": -0.04, "C7": 0.0, "C8": 0.59, "C9": -0.02, "C10": -0.62, "C11": -0.04, "C12": -0.01, "C13": -0.02, "H1": 0.08, "H2": 0.07, "H3": 0.09, "H4": 0.11, "H5": 0.07, "H6": 0.62, "H7": 0.62, "H8": 0.08, "H9": 0.09, "H10": 0.05}, "mean_basin_volumes_Å3": {"C": 10.5, "H": 5.4, "B": 2.0, "O": 18.9, "N": 14.7, "Br": 36.0}}, "ground_state": {"method": "r²SCAN+rVV10", "program": "our DFT code", "energy_above_hull_meV_per_atom": 272, "magnetic_order": "none"}, "notes_on_the_results": {"notes": ["The remaining notes are on the crystal's structure and ground state.", "Its volume ends 8% smaller than in the measured structure from which it began. The calculation leaves out thermal and zero-point expansion.", "In our tests on crystals of molecules, so narrow a gap in r²SCAN+rVV10 was typically 25 to 40% narrower than HSE06's, which may itself be too narrow."]}, "run_times": {"this_property": ["Our DFT code, r²SCAN+rVV10 single point with Bader charges (58 atoms, 72 k-points): 43 s on 16 vCPUs (AMD EPYC)."]}}